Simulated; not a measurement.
{"material": "amorphous Ta₄₀Si₃₉Y₁₂Ti₉ oxide", "family": "silicate, aluminate and oxynitride glasses", "design": {"Al": 0, "Mg": 0, "Sr": 0, "La": 0, "Y": 12, "Sc": 0, "Ta": 40, "Ti": 9, "nitrogen": 0}, "nominal_atomic_percent": {"Ta": 12.74, "Si": 12.42, "Y": 3.82, "Ti": 2.87, "O": 68.15}, "method": "A learned potential (a NEP fitted to r²SCAN) cooled 16 melts of about 399 atoms from 3538 K at 7 K/ps in LAMMPS. Anions were kept from pairing in the melts, and any percentage of N in the name is of the anions. The densities and neighbours are the potential's, at 300 K, over the 16 that stayed amorphous. The mean coordination counts the anions around a cation, which lie within 2.1 Å of Si, 2.6 Å of Ta, 2.55 Å of Ti and 3 Å of Y. The neighbours are counted in the same way. The rest are means over small cells, which the potential quenched faster. r²SCAN in the DFT code relaxed the atoms without spin, in a cell whose volume the potential had set, and HSE06 was run on the result. A gap lies between a cell's highest filled and lowest empty levels at Γ, so tail and defect states count. The formation energy is from the elements' crystals and O₂ and N₂ molecules, with no correction. The quench is many orders of magnitude faster than any real melt's, and the glass has no hydrogen or pores, so a deposited film may be denser or lighter. This composition may crystallise or unmix when it is really melted.", "check_against_measurements": {"summary": "This method's density was compared with 56 measurements on bulk silicate, aluminate and oxynitride glasses, of which 23 were new after the potential's last refit. It was 4% low on average and 11% low at worst, in the only glass with Ta, and a change between two glasses was off by 3.7% (root mean square). Only one glass had Ti, and every one with nitrogen also had Mg, Sr, Sc, Y or La. The number density is the same quantity over the known mean mass, so it has the same errors. No deposited film was compared, and nor was any gap, formation energy or coordination number.", "properties": {"density": {"bar": "met", "least_change_taken_as_resolved": "8%"}, "number density": {"bar": "met", "least_change_taken_as_resolved": "8%"}}}, "density_g_per_cm3": {"mean": 4.699, "standard_error": 0.033}, "atoms_per_nm3": {"mean": 67.06, "standard_error": 0.473}, "mean_coordination": {"mean": 4.953, "standard_error": 0.018}, "formation_energy_ev_per_atom": {"mean": -3.047, "standard_error": 0.006}, "r2scan_gap_ev": {"mean": 3.359, "standard_error": 0.098}, "hse06_gap_ev": {"mean": 4.592, "standard_error": 0.099}, "each_glass_density_g_per_cm3": [4.714, 4.694, 4.932, 4.573, 4.717, 4.585, 4.642, 4.435, 4.776, 4.981, 4.603, 4.653, 4.802, 4.659, 4.675, 4.741], "neighbours": {"Si": {"O": {"number": 4.003, "distance_angstrom": 1.628}}, "Ta": {"O": {"number": 5.431, "distance_angstrom": 1.975}}, "Ti": {"O": {"number": 4.787, "distance_angstrom": 1.913}}, "Y": {"O": {"number": 6.588, "distance_angstrom": 2.366}}}, "small_cells": {"asked": 6, "relaxed": 6, "with_hse06": 6, "whose_relaxation_ended_early": 0, "with_crystalline_order": 0}, "run_times": ["a learned potential's quench at 7 K/ps in LAMMPS, 4 melts to a run, 4 runs (398 to 399 atoms): 3,867 to 3,957 s each on 4 vCPUs (AMD EPYC).", "a learned potential's quench of 6 small cells in LAMMPS (82 atoms): 170 s on 4 vCPUs (AMD EPYC).", "r²SCAN relaxation, 6 runs (78 to 82 atoms): 47 to 307 s each on 16 vCPUs (AMD EPYC, Intel Xeon).", "r²SCAN single point, 6 runs (78 to 82 atoms): 8 to 27 s each on 16 vCPUs (AMD EPYC, Intel Xeon).", "HSE06 single point, 6 runs (78 to 82 atoms): 16 to 41 s each on 16 vCPUs (AMD EPYC, Intel Xeon)."]}